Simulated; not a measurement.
{"formula": "BaLa4Ti4O15", "space_group": "P3c1", "property": "refractive index and optical absorption", "method": {"name": "r²SCAN by independent particles, moved to HSE06's gap, without excitons, local fields, phonons or spin–orbit coupling", "program": "dft", "known_error": "In our tests on 54 crystals with direct gaps over 1.2 eV, it missed the refractive index measured below the gap by 3% on average, while Abbe numbers were about a quarter too high, and absorption near the edge was often only half the measured."}, "notes": ["r²SCAN misplaces the f levels of La, so the transitions from or to them are unreliable.", "The onsets share the error of HSE06's gap. In our tests on 35 oxides of early transition metals to which it gave over 4 eV, HSE06's gap was always wider than the measured one, mostly an edge of absorption, by 1.0 eV on average.", "Coordinates of k are in the reciprocal axes of the conventional cell.", "The remaining notes are on the crystal's structure and ground state.", "In a wide-gap oxide of Ti, V, Nb, Ta, Mo or W, the gap in r²SCAN is typically 0 to 15% below the measured edge of absorption, by our tests."], "structure": {"cell": {"a": 5.579, "c": 22.579}, "sites": [["Ba", "2a", 0, 0, 0.0006], ["La", "2a", 0, 0, 0.1833], ["La", "2b", "1/3", "2/3", 0.0716], ["La", "2b", "1/3", "2/3", 0.3979], ["La", "2c", "2/3", "1/3", 0.291], ["Ti", "2a", 0, 0, 0.3419], ["Ti", "2b", "1/3", "2/3", 0.2384], ["Ti", "2c", "2/3", "1/3", 0.1341], ["Ti", "2c", "2/3", "1/3", 0.4482], ["O", "6d", 0.0055, 0.4792, 0.4839], ["O", "6d", 0.11, 0.334, 0.2903], ["O", "6d", 0.3344, 0.0894, 0.0994], ["O", "6d", 0.336, 0.1177, 0.8852], ["O", "6d", 0.4406, 0.0026, 0.6957]], "relaxed_in": "r²SCAN", "starting_structure": "a calculated one from the Materials Project"}, "values": {"refractive_index_at_long_wavelengths": 2.21, "electronic_permittivity": 4.87, "refractive_index_at_589_nm": 2.27, "refractive_index_at_589_nm_by_polarisation": {"across c": 2.31, "along c": 2.18}, "birefringence_at_long_wavelengths": 0.117, "birefringence_at_589_nm": 0.127, "abbe_number": 27, "onset_of_direct_absorption_at_1_per_μm_eV": 4.57, "onset_above_band_gap_eV": 0.03, "onset_of_direct_absorption_at_10_per_μm_eV": 4.87, "direct_absorption_at_589_nm_per_μm": 0, "efficiency_of_an_ideal_solar_cell_0.5_μm_thick_by_direct_absorption_percent": 0.0}, "ground_state": {"method": "r²SCAN", "program": "dft", "energy_above_hull_meV_per_atom": 11, "magnetic_order": "none"}, "notes_on_the_results": {"notes": ["Every transition is moved up by 1.14 eV, which makes the least direct gap 4.57 eV, as in HSE06. The band gap in HSE06 is 4.54 eV, and without phonons nothing is absorbed between the two.", "The transition across r²SCAN's least direct gap, at a point near k = (0.14, 0, 0), is weak: its Kane energy 2|p|²/m is 0.10 eV, as a mean over polarisations (0.06 across c and 0.17 along c). That is summed over the 2 transitions within about 0.03 eV of the lowest. The first transition at that point whose mean Kane energy is 1 eV or more lies 1.25 eV higher.", "The polarisations' onsets lie close together: their spread, from where one reaches 1 per μm to where all do, is 0.01 eV.", "Up to 12 eV, the mean ε₂, smoothed by 0.1 eV, has peaks of 6.4 at 6.1 eV and 6.0 at 9.8 eV."]}, "run_times": {"this_property": ["HSE06 single point with band energies (48 atoms, 16 k-points, bands at 6 k-points): 82 s on 32 vCPUs (AMD EPYC).", "r²SCAN single point with independent-particle optics (48 atoms, 36 k-points, 472 bands, k·p interpolation between the k-points): 83 s on 16 vCPUs (AMD EPYC).", "r²SCAN single point with independent-particle optics (48 atoms, 36 k-points, 1 k-point for the optics, 219 empty bands): 43 s on 16 vCPUs (AMD EPYC).", "Together these used 77 vCPU-minutes."]}}